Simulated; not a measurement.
{"formula": "TbYGeBr2", "space_group": "P3m1", "property": "refractive index and optical absorption", "method": {"name": "r²SCAN+rVV10 by independent particles, moved to HSE06's gap, without excitons, local fields, phonons or spin–orbit coupling", "program": "our DFT code", "known_error": "We have no test with 4f electrons held in the core, and in our tests on 54 other crystals with direct gaps over 1.2 eV, it missed the refractive index measured below the gap by 3% on average."}, "notes": ["Local fields would lower the index and the absorption most for light polarised perpendicular to its layers. In our tests on four layered semiconductors, that index less the one within the layers was 0.2 to 0.6 too high, so a large birefringence may be half the real one, and a small one many times too small or of the wrong sign. The 4f electrons of Tb are held in the core, so every transition from or to them is missing, and the real crystal can absorb light below these onsets.", "The onsets share the error of HSE06's gap. In our tests on six semiconductors with 4f electrons in the core, HSE06's gap was narrower than the measured one, mostly an edge of absorption, by 0.35 eV on average and by up to 0.6.", "The remaining notes are on the crystal's structure and ground state.", "Tb is calculated as trivalent, with its 4f electrons held in the core, so their moment and levels are left out. Its PAW file is pslibrary's, regenerated with an added f projector that was set by agreement with VASP."], "caution": "The crystal's structure or ground state is in some doubt; see the notes after the results.", "values": {"refractive_index_at_long_wavelengths": 3.36, "electronic_permittivity": 11.3, "refractive_index_at_589_nm": 2.4, "refractive_index_at_589_nm_by_polarisation": {"across c": 2.22, "along c": 3.16}, "birefringence_at_long_wavelengths": 0.972, "birefringence_at_589_nm": 0.936, "abbe_number": null, "onset_of_direct_absorption_at_1_per_μm_eV": 0.91, "onset_above_band_gap_eV": 0.46, "onset_of_direct_absorption_at_10_per_μm_eV": 0.97, "direct_absorption_at_589_nm_per_μm": 33, "efficiency_of_an_ideal_solar_cell_0.5_μm_thick_by_direct_absorption_percent": 9.1}, "structure": {"cell": {"a": 4.122, "c": 9.796}, "sites": [["Tb", "1a", 0, 0, 0], ["Y", "1b", "1/3", "2/3", 0.325], ["Ge", "1c", "2/3", "1/3", 0.1626], ["Br", "1a", 0, 0, 0.5031], ["Br", "1b", "1/3", "2/3", 0.8211]], "relaxed_in": "r²SCAN+rVV10", "starting_structure": "a calculated one from the Open Quantum Materials Database"}, "ground_state": {"method": "r²SCAN+rVV10", "program": "our DFT code", "energy_above_hull_meV_per_atom": 0, "magnetic_order_without_4f_moments": "none"}, "notes_on_the_results": {"notes": ["Every transition is moved up by 0.24 eV, which makes the least direct gap 0.91 eV, as in HSE06. The band gap in HSE06 is 0.45 eV, and without phonons nothing is absorbed between the two.", "The transition across r²SCAN+rVV10's least direct gap, at M, is allowed: its Kane energy 2|p|²/m is 1.53 eV, as a mean over polarisations (2.3 across c and 0.00 along c).", "Some polarisation reaches 1 per μm at 0.91 eV, and at 1.54 eV all of them do, a spread of 0.63 eV. By axis, it is first reached at 0.91 eV across c and 1.54 eV along c.", "Up to 8 eV, the mean ε₂, smoothed by 0.1 eV, has peaks of 13 at 1.1 eV, 6.5 at 5.2 eV and 7.9 at 7.1 eV.", "Light of 589 nm lies above the direct gap, so the index there is the real part of a complex one, which we haven't tested and which can change fast with the wavelength. The mean index doesn't rise from 656 nm to 486, where it is 2.61 and 2.08, so it has no Abbe number.", "Sunlight (AM1.5G) offers 66.8 mA/cm² above the band gap of 0.45 eV, of which a film 500 nm thick on a mirror, with no reflection at its front, absorbs 52.1 by direct transitions. With only the radiative loss of a perfect absorber with that gap, a film's efficiency would be 9.1%.", "The remaining notes are on the crystal's structure and ground state.", "In r²SCAN+rVV10, a gap as narrow as this crystal's is often half the real one, or less."]}, "run_times": {"this_property": ["Our DFT code, HSE06 single point with band energies, 2 runs (5 atoms, 144 k-points): 50 s (bands at 2 k-points) and 93 s (bands at 6 k-points) on 16 vCPUs (Intel Xeon).", "Our DFT code, r²SCAN+rVV10 single point with independent-particle optics (5 atoms, 243 k-points, 62 bands, k·p interpolation between the k-points): 57 s on 4 vCPUs (Intel Xeon).", "Our DFT code, r²SCAN+rVV10 single point with independent-particle optics (5 atoms, 243 k-points, 1 k-point for the optics, 19 empty bands): 48 s on 4 vCPUs (Intel Xeon).", "Together these used 45 vCPU-minutes."]}}